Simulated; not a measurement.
{"formula": "K3MnSc2S6", "space_group": "C2/m", "property": "refractive index and optical absorption", "method": {"name": "r²SCAN by independent particles, moved to HSE06's gap, without excitons, local fields, phonons or spin–orbit coupling", "program": "dft", "known_error": "We have no test on magnets, and in our tests on 54 other crystals with direct gaps over 1.2 eV, it missed the refractive index measured below the gap by 3% on average."}, "notes": ["The onsets share the error of HSE06's gap. In our tests on 44 magnetic insulators of 3d metals, HSE06 missed the measured gap, mostly an edge of absorption, by 0.7 eV on average, and was usually too wide.", "The remaining notes are on the crystal's structure and ground state.", "r²SCAN can choose the wrong magnetic order, or give one to a crystal that really has none."], "caution": "Some of these results are doubtful; see the notes after them.", "values": {"refractive_index_at_long_wavelengths": 2.38, "electronic_permittivity": 5.66, "refractive_index_at_589_nm": 2.67, "refractive_index_at_589_nm_by_polarisation": {"at 13° from c": 2.32, "at 31° from a": 2.63, "at 3° from b": 3.03}, "birefringence_at_long_wavelengths": 0.349, "birefringence_at_589_nm": 0.702, "abbe_number": null, "onset_of_direct_absorption_at_1_per_μm_eV": 1.43, "onset_above_band_gap_eV": 0.02, "onset_of_direct_absorption_at_10_per_μm_eV": 2.7, "direct_absorption_at_589_nm_per_μm": 4.1, "efficiency_of_an_ideal_solar_cell_0.5_μm_thick_by_direct_absorption_percent": 23.7}, "structure": {"cell": {"a": 6.693, "b": 11.152, "c": 7.604, "beta": 107.93}, "sites": [["K", "2a", 0, 0, 0], ["K", "4g", 0, 0.3292, 0], ["Mn", "2d", 0, 0.5, 0.5], ["Sc", "4h", 0, 0.1628, 0.5], ["S", "4i", 0.2258, 0, 0.7029], ["S", "8j", 0.2176, 0.3414, 0.6837]], "relaxed_in": "r²SCAN", "starting_structure": "a calculated one from the Alexandria database"}, "ground_state": {"method": "r²SCAN", "program": "dft", "energy_above_hull_meV_per_atom": 40, "magnetic_order": "antiferromagnetic", "kind_of_order_is_decided_in_this_method": false}, "notes_on_the_results": {"notes": ["Every transition is moved up by 0.72 eV, which makes the least direct gap 1.43 eV, as in HSE06. The band gap in HSE06 is 1.41 eV, and without phonons nothing is absorbed between the two.", "The transition across r²SCAN's least direct gap is forbidden or nearly so: its Kane energy 2|p|²/m is under 0.01 eV. The first transition at that point whose mean Kane energy is 1 eV or more lies 2.88 eV higher.", "Some polarisation reaches 1 per μm at 1.43 eV, but from 1.57 to 1.77 eV none does, and only at 2.34 eV do they all. The first polarisation lies at 36° from a and the last at 16° from c, 70° apart. In between, the strongest absorption falls back to 0.00 per μm, at 1.66 eV.", "Up to 8 eV, the mean ε₂, smoothed by 0.1 eV, has peaks of 1.4 at 2.3 eV, 2.0 at 2.9 eV, 6.2 at 4.3 eV and 6.4 at 5.8 eV.", "Light of 589 nm lies above the direct gap, so the index there is the real part of a complex one, which we haven't tested and which can change fast with the wavelength. The mean index doesn't rise from 656 nm to 486, where it is 2.66 and 2.57, so it has no Abbe number.", "Sunlight (AM1.5G) offers 32.6 mA/cm² above the band gap of 1.41 eV, of which a film 500 nm thick on a mirror, with no reflection at its front, absorbs 23.4. With only the radiative loss of a perfect absorber with that gap, a film's efficiency would be 23.7%. That is as uncertain as the absorption near the edge.", "The shift exceeds the gap that it corrects, so the strength of the absorption near the edge is uncertain. Where that absorption is strong, the index is uncertain too, even at long wavelengths. In a magnet one shift for all transitions is crude, and those within an ion's own shell, which colour many such crystals, are missing.", "A weaker band lies below the main absorption, and the onset at 1 per μm may be either's.", "The remaining notes are on the crystal's structure and ground state.", "The magnetic order is undecided, since the lowest states are too close to rank with confidence.", "The gap depends on the order: in r²SCAN and on the same k-points, another state, with a net moment of 4.0 μB per formula unit, has a gap that is 0.09 eV narrower.", "Without a U, the gap in r²SCAN of a compound with moments on an open d shell can be several times too narrow."]}, "run_times": {"this_property": ["HSE06 single point with band energies (24 atoms, 18 k-points, bands at 8 k-points, spin-polarised): 79 s on 32 vCPUs (Intel Xeon).", "r²SCAN single point with independent-particle optics (24 atoms, 90 k-points, 231 bands, k·p interpolation between the k-points, spin-polarised): 4.9 min on 16 vCPUs (Intel Xeon).", "r²SCAN single point with independent-particle optics (24 atoms, 90 k-points, 1 k-point for the optics, 65 empty bands, spin-polarised): 81 s on 16 vCPUs (Intel Xeon).", "Together these used 2.4 vCPU-hours."]}}